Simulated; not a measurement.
{"material": "amorphous Sb₃₇Te₆₃", "nominal_atomic_percent": {"Sb": 37.0, "Te": 63.0}, "how_its_cells_were_made": "A learned potential (a NEP) cooled 6 melts of about 100 atoms (starting temperature 1200 K) at 2.1 K/ps, under 0.3 GPa, and another, PET-MAD, annealed them. VASP, in r²SCAN+rVV10 without spin, then relaxed each glass's atoms and volume at 0 K. The melts were cooled under a load, which was chosen to bring six trial glasses near their measured densities. So fast a quench leaves more disorder than a real glass has, and the composition may really crystallise or unmix.", "remarks": ["Some of these results are doubtful; see the notes after them."], "cell": "Number 5 of 5. One cell's values scatter about the glass's.", "atoms_in_the_cell": {"Sb": 38, "Te": 64}, "structure": {"method": "A learned potential's quench, last relaxed in r²SCAN+rVV10 by our DFT code.", "cubic_cell_side_angstrom": 15.344, "positions_angstrom": {"Sb": [[10.51, 10.23, 1.31], [2.1, 10.27, 5.54], [2.71, 8.44, 1.09], [6.55, 10.14, 2.71], [3.65, 13.7, 8.28], [8.79, 4.04, 13.4], [11.29, 11.42, 10.81], [10.89, 1.21, 9.18], [12.81, 3.9, 4.94], [8.24, 2.81, 0.85], [2.09, 15.15, 11.99], [4.47, 12.16, 0.12], [6.85, 0.05, 14.73], [9.79, 11.35, 5.28], [3.99, 9.55, 9.38], [7.62, 12.19, 9.08], [0.24, 11.21, 8.83], [10.63, 0.48, 12.03], [10.84, 4.92, 7.53], [13.83, 6.97, 2.47], [0.38, 6.92, 13.32], [14.59, 0.76, 3.44], [3.36, 2.61, 6.65], [3.35, 4.96, 10.72], [9.29, 13.99, 0.14], [6.28, 7.34, 14.37], [0.86, 12.72, 2.12], [7.55, 8.16, 9.26], [1.23, 4.13, 3.06], [9.36, 14.63, 2.95], [12.67, 4.87, 11.77], [12.38, 9.18, 13.87], [6.37, 5.74, 5.54], [13.82, 7.71, 6.55], [15.24, 0.77, 8.22], [3.21, 1.36, 0.71], [6.9, 0.69, 7.34], [15.08, 11.46, 13.1]], "Te": [[3.3, 11.31, 3.05], [6.05, 5.7, 10.66], [5.11, 3.64, 0.92], [5.85, 3.33, 7.78], [3.6, 1.8, 13.29], [4.09, 7.06, 6.68], [13.24, 10.5, 6.46], [7.99, 1.5, 12.14], [5.65, 13.34, 13.16], [13.82, 14.52, 1.06], [2.37, 5.14, 8.03], [1.82, 15.0, 3.58], [9.11, 13.15, 11.38], [11.83, 7.25, 4.43], [8.15, 11.22, 0.15], [2.77, 7.5, 11.71], [3.9, 3.74, 4.09], [1.15, 8.64, 8.07], [9.0, 8.82, 3.27], [12.57, 6.35, 14.27], [5.3, 14.98, 1.81], [8.95, 6.72, 15.15], [13.43, 14.65, 5.57], [13.3, 4.18, 2.15], [5.66, 4.62, 13.58], [10.69, 1.28, 1.17], [13.31, 2.67, 9.23], [9.43, 3.75, 9.64], [8.83, 6.75, 6.75], [14.71, 14.08, 10.08], [9.71, 9.38, 12.52], [2.55, 11.64, 10.61], [5.36, 7.32, 1.69], [1.16, 12.77, 6.57], [7.39, 12.52, 4.31], [0.06, 4.33, 12.18], [0.14, 3.01, 5.53], [9.4, 7.02, 11.12], [15.02, 9.95, 0.14], [11.6, 2.88, 13.51], [2.25, 1.52, 9.65], [9.52, 10.1, 8.36], [12.08, 13.63, 8.62], [6.36, 10.25, 11.04], [4.92, 11.34, 7.23], [14.77, 0.44, 12.7], [11.42, 1.36, 5.18], [3.68, 9.8, 14.09], [6.27, 8.74, 5.35], [2.04, 5.84, 0.0], [11.49, 12.35, 2.99], [0.91, 6.77, 3.99], [12.22, 7.09, 8.79], [12.41, 12.5, 13.32], [9.02, 3.32, 4.77], [15.0, 1.47, 15.3], [4.64, 15.11, 5.89], [9.66, 13.74, 6.96], [14.82, 10.21, 4.19], [8.94, 5.15, 2.3], [2.06, 13.6, 15.04], [14.0, 9.3, 11.46], [7.23, 1.49, 3.43], [5.95, 14.9, 9.76]]}}, "density": {"method": "The volume that VASP's r²SCAN+rVV10 gave after the learned potential's quench.", "known_error": "It was about 4% under the measured density in 32 chalcogenide glasses and films.", "g_per_cm3": 5.88}, "thermal_conductivity": {"method": "Calculated by the harmonic theory of Allen and Feldman, in r²SCAN+rVV10 without spin, by our plane-wave PAW DFT code. That relaxed the cell's atoms again at its volume, to 0.003 eV/Å, and found its force constants by perturbation theory, at 300 eV and Γ. They were interpolated to 4×4×4 wavevectors. The long-ranged forces of the Born charges are left out in this cell, where the filled and empty levels at that k-point, which may be a defect's, lie within 0.5 eV, and the levels there are smeared by 0.05 eV. A mode's diffusivity sums its couplings to the others by the heat flux, and we gave that sum's delta function a Gaussian's standard deviation of 0.26 meV, which is four spacings of the lower half of the modes. The modes have Bose–Einstein statistics, and the structure is frozen at every temperature. Anharmonicity, the long free paths of sound waves, any electrons' heat and a film's interfaces are left out.", "known_error": "It usually reads low, and it failed its check on changes. For about 35 chalcogenide glasses and films at room temperature, it gave a median of about 0.75 of the measured value, and 0.6 to 1.15 for eight in ten. Most bulk selenides read about 0.7, as did Ge₂Sb₂Te₅, the best-measured film, while one laboratory's films and two Te-rich glasses mostly read high. It followed the changes among bulk Ge–Ga–Se glasses, but among like tellurides it did worse than assuming none. Other temperatures are unchecked, and many such glasses soften or crystallise below 600 K.", "cautions": ["Some of these results are doubtful; see the notes after them."], "at_300_k_w_per_m_k": 0.156, "along_x_y_and_z_at_300_k_w_per_m_k": [0.154, 0.165, 0.149], "by_temperature_w_per_m_k": {"100 K": 0.146, "150 K": 0.152, "200 K": 0.154, "250 K": 0.156, "300 K": 0.156, "400 K": 0.157, "500 K": 0.157, "600 K": 0.157}, "notes_on_the_results": {"cautions": ["In this cell, some interpolated modes away from Γ are imaginary, and are left out."]}}, "notes_on_the_results": {"remarks": ["5 of the 6 melts showed Bragg peaks at first, and ended amorphous only when cooled again, faster.", "1 of the 6 melts ended with crystallites or stacked layers, and is left out."]}, "run_times": ["r²SCAN+rVV10 relaxation, perturbation theory and Allen–Feldman sums in our DFT code (102 atoms): 3,302 s on 16 vCPUs (AMD EPYC)."]}